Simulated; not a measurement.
{"formula": "Y2PdGa6", "space_group": "Fm-3m", "property": "relaxed structure and formation energy", "method": {"name": "r²SCAN", "program": "dft", "known_error": "On alloys and other crystals with few anions or none in our tests, it missed measured formation enthalpies by 0.05 eV per atom and volumes by 1.5% on average. Its competing phases and elements may have used any of our builds. Put on one zero, their energies agreed within 0.13 meV per atom in nine of ten, but about one magnetic run in fifty ended in another state."}, "notes": ["A learned potential took the relaxation's first steps, and DFT finished it. No distortion of lower symmetry was looked for, except any that an order of spins or orbitals brings, so the crystal may be unstable against one.", "The hull is built from a list of measured and predicted phases of these elements, in the same method. Most of those were relaxed by a learned potential and then loosely by DFT, which in a few left the potential's cell as it was.", "In our tests the cohesive energies of 22 transition metals missed by 0.4 eV per atom on average, and a compound carries its elements' errors in proportion.", "The states at the Fermi level are averaged over about 0.1 eV.", "The formation energy is relative to hcp Y (ferromagnetic in r²SCAN, unlike the real metal; the moments lower that metal by about 40 meV per Y atom), fcc Pd (ferromagnetic in r²SCAN, unlike the real metal; the moments lower that metal by about 10 meV per Pd atom) and α-Ga.", "Our list of phases has no other structure of this formula, so none was compared."], "values": {"formation_energy_eV_per_atom": -0.663, "energy_above_hull_meV_per_atom": 23, "cohesive_energy_eV_per_atom": 3.93, "band_gap_eV": 0.0, "states_at_fermi_level_per_eV_per_atom": 0.24, "unenhanced_sommerfeld_coefficient_mJ_per_K2_per_mol_of_atoms": 0.56, "density_g_per_cm3": 6.96, "volume_Å3_per_atom": 18.63, "magnetic_order": "none", "dimensions_of_bonding": 3, "is_polar": false, "nearest_neighbours_Å": {"Pd–Ga": 2.5, "Y–Ga": 3.11}, "neighbours": {"Y": "12 Ga at 3.11 Å [cuboctahedron]", "Pd": "6 Ga at 2.50 Å [octahedron]", "Ga": "1 Pd at 2.50 Å, 4 Ga at 2.66 Å and 4 Y at 3.11 Å"}, "shortest_distances_of_other_pairs_Å": {"Y–Pd": 3.79}, "lowest_mixture_of_other_formulas": [{"formula": "Y3Pd2Ga9", "space_group": "Immm", "share_of_atoms": 0.622, "formation_energy_eV_per_atom": -0.712, "structure_is_by_analogy": true}, {"formula": "Y4PdGa12", "space_group": "Im-3m", "share_of_atoms": 0.378, "formation_energy_eV_per_atom": -0.643, "structure_is_from": "the Materials Project"}], "energy_above_that_mixture_meV_per_atom": 23}, "structure": {"cell": {"a": 8.753}, "sites": [["Y", "8c", 0.25, 0.25, 0.25], ["Pd", "4a", 0, 0, 0], ["Ga", "24e", 0.2855, 0, 0]], "relaxed_in": "r²SCAN", "before_relaxation": {"source": "a guess, made by putting other elements into another crystal's structure, and relaxing or resizing it with learned potentials", "space_group": "Fm-3m", "cell": {"a": 8.766}, "sites": [["Y", "8c", 0.25, 0.25, 0.25], ["Pd", "4a", 0, 0, 0], ["Ga", "24e", 0.2846, 0, 0]]}}, "notes_on_the_results": {"notes": ["The relaxed crystal is itself among the listed phases, one built by analogy with a form of Sm₂PdGa₆.", "No lower state came from starting with parallel spins."]}, "run_times": {"relaxation_and_ground_state": ["The learned potential PET-MAD, first guess at the structure, which DFT may not use (9 atoms): 14 s on 4 vCPUs (AMD EPYC).", "r²SCAN single point, 5 runs (9 atoms): from 6 s (6×6×6 k-mesh, light settings) to 11 s (8×8×8 k-mesh) on 4 vCPUs, summing to 39 s.", "r²SCAN relaxation (9 atoms, 6×6×6 k-mesh, 5 steps): 14 s on 4 vCPUs (Intel Xeon).", "r²SCAN single point with band energies (9 atoms, 7×7×7 k-mesh, bands at 68 k-points): 9 s on 4 vCPUs (AMD EPYC).", "Together these used 5.1 vCPU-minutes."]}}